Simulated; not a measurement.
{"formula": "Ca4V2O9", "space_group": "P-3c1", "property": "band gap under pressure", "method": {"name": "r²SCAN, from cells of slightly less and more volume with the shape and atoms relaxed, at 0 K", "program": "dft", "known_error": "In our tests of r²SCAN on nine mostly stiff crystals without moments, the gap's dE/d ln V was on average 1.0 eV from the measured one and its dE/dP 7 meV per GPa, though a soft crystal's error per GPa can be many times that."}, "notes": ["The remaining notes are on the crystal's structure and ground state.", "In our tests on thirteen oxides of pentavalent V, the gap in r²SCAN was from 13% narrower than the measured one to 30% wider, and more often wider."], "caution": "Some of these results are doubtful; see the notes after them.", "structure": {"cell": {"a": 5.496, "c": 14.283}, "sites": [["Ca", "4d", "1/3", "2/3", 0.0305], ["Ca", "4d", "1/3", "2/3", 0.3034], ["V", "4c", 0, 0, 0.1477], ["O", "6f", 0.2563, 0, 0.25], ["O", "12g", 0.0434, 0.3079, 0.9093]], "relaxed_in": "r²SCAN", "starting_structure": "a guess, made by putting other elements into a known structure and scaling its cell"}, "values": {"gap_slope_with_pressure_meV_per_GPa": 20.0, "gap_slope_with_log_volume_eV": -2.49, "least_direct_gap_slope_with_log_volume_eV": -2.52, "hydrostatic_bulk_modulus_GPa": 125}, "ground_state": {"method": "r²SCAN", "program": "dft", "energy_above_hull_meV_per_atom": 125, "band_gap_eV": 2.36, "magnetic_order": "none"}, "notes_on_the_results": {"notes": ["With 2% less and more volume (steps of 0.02 in ln V), and the shape and atoms relaxed, the pressure changes by +2.60 and −2.38 GPa, which is a bulk modulus of 125 GPa. Each 1% of volume changes a by 0.26% and c by 0.47%.", "The r²SCAN gap changes by +52 meV when squeezed and by −48 meV when stretched, so dE/d ln V is −2.49 eV and dE/dP is 20.0 meV per GPa.", "The least direct gap changes by +51 meV when squeezed and by −49 meV when stretched, so its dE/d ln V is −2.52 eV and its dE/dP is 20.2 meV per GPa.", "In this method a strain lowers the structure's energy, so it is mechanically unstable, and these results are for it with its symmetry kept."]}, "run_times": {"this_property": ["r²SCAN relaxation in a fixed cell, 5 runs (30 atoms, 144 k-points): from 11 s (2 steps) to 35 s (5 steps) on 16 vCPUs (AMD EPYC), summing to 1.8 min.", "r²SCAN single point with band energies, 3 runs (30 atoms, 36 k-points, bands at 18 k-points): 7 to 9 s each on 16 vCPUs (AMD EPYC), summing to 24 s.", "Together these used 35 vCPU-minutes."]}}